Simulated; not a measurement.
{"reaction": "Zn(acac)2 → Zn(acac) + acac", "what": "Loss of acac from bis(acetylacetonato)zinc as a radical, in the gas", "ligands": {"acac": "acetylacetonato"}, "about": "Each species is calculated as one uncharged molecule in vacuum, in its lowest form found, whatever its form in a real solid, liquid or vapour. Molecules are chosen to fill series, and some have never been made.", "series": ["Loss of acac from M(acac)2 as a radical, in the gas", "Loss of X from Zn(acac)X as a radical, in the gas", "Loss of X from ZnX2 as a radical, in the gas", "Loss of acac from Zn(acac)Z as a radical, in the gas"], "method": {"program": "The DFT code, in Gaussian basis sets, with all electrons and scalar relativity (X2C).", "structures": "Shapes, conformers and spins were searched with the learned potential OrbMol-v2. The lowest few of each spin were then relaxed in PBE0-D3(BJ), which also gave the harmonic vibrations. That used x2c-TZVPPall on C and H, and the energies' basis on other atoms.", "energies": "Single points on those structures, each with a search for lower electronic states, in x2c-TZVPPall (quadruple zeta from K on) with added diffuse functions, and with no counterpoise correction. Open shells are unrestricted, and so is a singlet where that lowers it. Each species has the spin that is lowest in ωB97M-V, which is the main method. ωB97M(2) is a double hybrid.", "CCSD(T)": "On restricted Hartree–Fock orbitals, in x2c-TZVPPall, plus MP2's change on going to x2c-QZVPPall with added diffuse functions. Hf to Hg instead have cc-pwCVTZ-PP and cc-pwCVQZ-PP, with core potentials. The valence is correlated, with any shells just under it, and the rest is frozen. It isn't extrapolated to a complete basis.", "thermal_terms": "An ideal gas at 1 bar, of rigid rotors with PBE0-D3(BJ)'s unscaled harmonic vibrations. The entropy of modes under about 100 cm⁻¹ is damped by Grimme's formula. Only one conformer counts, so entropies and free energies of floppy molecules are rough. All the methods share these terms, and the spin–orbit shift.", "charges_and_bond_orders": "Intrinsic charges and spin populations come from the DFT code's own form of intrinsic atomic orbitals, and bond orders are Wiberg–Mayer indices in similar orbitals.", "spin_orbit_coupling": "Only degenerate radicals' first-order lowering is counted, from their PBE0 orbitals, or for a free atom from the DFT code's built-in PBE atom."}, "check_against_measurements": "This reaction counts as unchecked, as the check had too few cases like it. On 36 measured main-group bond enthalpies (nearly all to H, halogens or alkyls, and none of them to Ga or In), ωB97M-V is off by a mean of 10 kJ/mol (3.1%), and passes the marks that were set beforehand.", "check_of_the_search": "Of 139 random reactions that were searched again, with 2.5 times the effort and other random starts, 0 of 263 species and 2 of 32 saddles came out over 4 kJ/mol lower. The largest fall in a barrier was 41 kJ/mol (13%). The reaction enthalpies moved by a mean of 0.1 kJ/mol (0.04%). That leaves out 1 whose repeat hadn't ended.", "products_less_reactants": {"enthalpy_at_298_K_kJ_per_mol": {"ωB97M-V": 414.9, "PBE0-D3(BJ)": 405.3, "r²SCAN-D4": 407.1, "ωB97M(2)": 420.2, "CCSD(T)": 432.6}, "agreement": "The 5 values agree on its sign. They span 27 kJ/mol, or 7% of ωB97M-V's.", "its_parts_kJ_per_mol": {"ωB97M-V electronic energy": 426.0, "spin–orbit shift": 0.0, "PBE0-D3(BJ) zero-point energy": -12.0, "heating to 298 K": 0.9}, "PBE0-D3(BJ)_entropy_at_298_K_J_per_mol_K": 217, "ωB97M-V_Gibbs_energy_at_1_bar_kJ_per_mol": {"298 K": 350, "500 K": 304, "700 K": 258}, "D3(BJ)_dispersion's_part_of_PBE0's_value_kJ_per_mol": 11.1}, "the_broken_bond_in_PBE0-D3(BJ)": {"ligand": "acac", "binds": "by 2 of its 2 possible donor atoms", "distances_Å": {"Zn–O": [1.937, 1.938]}, "sum_of_those_bonds'_orders": 0.42, "ligand's_intrinsic_charge_e": -0.77, "ligand's_Bader_charge_e": -0.69, "electronic_energy_to_part_the_unrelaxed_fragments_kJ_per_mol": 474, "their_relaxation_afterwards_kJ_per_mol": {"the rest": -1, "the ligand": -58}}, "ceilings_on_the_rate": {"method": "A rough ceiling, as no path was searched: the equilibrium constant, times the rate at which the two products would rejoin if every collision of hard spheres 5 Å across did so, and at most kT/h. A barrier to rejoining, a change of spin or the need to line up makes the real rate lower, perhaps by powers of ten. It's the forward rate alone, in the high-pressure limit, so a small molecule at a reactor's pressure can be far slower, and a surface far faster. The rates aren't checked against measurements, and an error of 10 kJ/mol changes one 8-fold at 300 °C. The methods share their entropies, whose error can be tenfold too, and isn't in the spread.", "200 °C": {"log10_of_the_rate_per_s": {"ωB97M-V": -24.6, "PBE0-D3(BJ)": -23.5, "r²SCAN-D4": -23.7, "ωB97M(2)": -25.1, "CCSD(T)": -26.5}, "spread_across_methods_in_powers_of_ten": 3.0, "in_ωB97M-V": {"set_by": "the products' parting", "ΔH_kJ_per_mol": 413, "log10_of_the_prefactor_of_exp(−ΔH/RT)_per_s": 21.1}}, "300 °C": {"log10_of_the_rate_per_s": {"ωB97M-V": -16.5, "PBE0-D3(BJ)": -15.7, "r²SCAN-D4": -15.8, "ωB97M(2)": -17.0, "CCSD(T)": -18.2}, "spread_across_methods_in_powers_of_ten": 2.5, "in_ωB97M-V": {"set_by": "the products' parting", "ΔH_kJ_per_mol": 412, "log10_of_the_prefactor_of_exp(−ΔH/RT)_per_s": 21.0}}, "400 °C": {"log10_of_the_rate_per_s": {"ωB97M-V": -10.9, "PBE0-D3(BJ)": -10.2, "r²SCAN-D4": -10.3, "ωB97M(2)": -11.3, "CCSD(T)": -12.3}, "spread_across_methods_in_powers_of_ten": 2.1, "in_ωB97M-V": {"set_by": "the products' parting", "ΔH_kJ_per_mol": 411, "log10_of_the_prefactor_of_exp(−ΔH/RT)_per_s": 21.0}}}, "species": [{"species": "Zn(acac)2", "name": "bis(acetylacetonato)zinc", "formula": "C10H14O4Zn", "spin": "singlet", "starts_relaxed": {"by the learned potential": 32, "by DFT, until clearly higher": 1}, "in_PBE0-D3(BJ)": {"bonds_to_the_centre": [{"ligand": "acac", "count": 2, "binds": "by 2 of its 2 possible donor atoms", "distances_Å": {"Zn–O": [1.937, 1.938]}, "sum_of_those_bonds'_orders": 0.42, "ligand's_intrinsic_charge_e": -0.77}], "angles_degrees": {"O–Zn–O": [97, 116]}, "centre's_charge_e": {"intrinsic": 1.53, "Bader": 1.39}, "dipole_moment_D": 0.0, "highest_filled_level_eV": -6.66, "orbital_gap_eV": 5.4, "zero_point_energy_kJ_per_mol": 592.5, "entropy_at_298_K_J_per_mol_K": 556, "strongest_harmonic_infrared_bands_[cm⁻¹,km/mol]": [[1449, 467], [1474, 150], [1509, 410], [1575, 941], [1645, 1249]], "atoms_Å": "Zn 0.000 0.000 0.000; C -3.290 -1.869 1.816; C -2.188 -0.886 1.556; O -1.479 -1.131 0.536; C -2.027 0.196 2.430; C -1.056 1.200 2.333; C -1.033 2.287 3.365; O -0.166 1.290 1.436; H -2.858 -2.865 1.930; H -3.947 -1.903 0.944; H -3.874 -1.622 2.700; H -2.718 0.263 3.258; H -1.147 3.251 2.867; H -1.812 2.171 4.115; H -0.056 2.292 3.852; C 3.704 -1.571 -1.196; C 2.396 -0.840 -1.245; O 1.721 -0.873 -0.173; C 2.026 -0.195 -2.431; C 0.846 0.528 -2.646; C 0.616 1.155 -3.988; O -0.078 0.715 -1.800; H 4.316 -1.150 -0.395; H 3.518 -2.616 -0.940; H 4.250 -1.519 -2.135; H 2.716 -0.262 -3.259; H 0.484 2.231 -3.859; H 1.431 0.969 -4.685; H -0.316 0.767 -4.406"}}, {"species": "Zn(acac)", "name": "(acetylacetonato)zinc", "formula": "C5H7O2Zn", "spin": "doublet", "⟨S²⟩_in_ωB97M-V": 0.751, "starts_relaxed": {"by the learned potential": 24, "by DFT, until clearly higher": 1}, "in_PBE0-D3(BJ)": {"bonds_to_the_centre": [{"ligand": "acac", "count": 1, "binds": "by 2 of its 2 possible donor atoms", "distances_Å": {"Zn–O": [1.966, 1.966]}, "sum_of_those_bonds'_orders": 0.4, "ligand's_intrinsic_charge_e": -0.85}], "angles_degrees": {"O–Zn–O": [95]}, "centre's_charge_e": {"intrinsic": 0.85, "Bader": 0.7}, "centre's_intrinsic_spin_population": 0.83, "dipole_moment_D": 2.73, "highest_filled_level_eV": -5.29, "orbital_gap_eV": 3.17, "zero_point_energy_kJ_per_mol": 294.9, "entropy_at_298_K_J_per_mol_K": 400, "strongest_harmonic_infrared_bands_[cm⁻¹,km/mol]": [[1435, 277], [1472, 69], [1491, 59], [1574, 452], [1645, 534]], "atoms_Å": "Zn 0.000 0.000 0.000; C 4.155 -0.771 -0.267; C 2.798 -0.226 -0.597; O 1.871 -0.570 0.199; C 2.654 0.595 -1.720; C 1.466 1.182 -2.166; C 1.497 2.039 -3.396; O 0.325 1.063 -1.622; H 4.432 -0.451 0.740; H 4.106 -1.862 -0.251; H 4.919 -0.452 -0.973; H 3.545 0.794 -2.298; H 1.139 3.038 -3.142; H 0.803 1.629 -4.132; H 2.491 2.109 -3.833"}}, {"species": "acac", "name": "the neutral radical of the acetylacetonato ligand", "formula": "C5H7O2", "smiles": "CC(=O)C=C(C)[O]", "spin": "doublet", "⟨S²⟩_in_ωB97M-V": 0.77}], "run_times": ["search over shapes, conformers and spins, with the learned potential OrbMol-v2, 3 runs (14 to 29 atoms): 49 to 262 s each on 4 vCPUs (AMD EPYC).", "PBE0-D3(BJ) relaxations and vibrations, in the DFT code (29 atoms): 352 s on 16 vCPUs (AMD EPYC).", "single points in four functionals, with PBE0's charges and bond orders, in the DFT code (29 atoms): 192 s on 16 vCPUs (AMD EPYC).", "PBE0-D3(BJ) relaxations and vibrations, in the DFT code (15 atoms): 186 s on 8 vCPUs (AMD EPYC).", "single points in four functionals, with PBE0's charges and bond orders, in the DFT code (15 atoms): 89 s on 8 vCPUs (AMD EPYC).", "PBE0-D3(BJ) relaxations and vibrations, in the DFT code (14 atoms): 62 s on 4 vCPUs (AMD EPYC).", "single points in four functionals, with PBE0's charges and bond orders, in the DFT code (14 atoms): 60 s on 4 vCPUs (AMD EPYC).", "CCSD(T) in a triple-zeta basis, and MP2 in a quadruple-zeta one, in the DFT code (29 atoms): 56 s on one H200.", "CCSD(T) in a triple-zeta basis, and MP2 in a quadruple-zeta one, in the DFT code, in which at least one calculation stopped for want of memory (15 atoms): 70 s on 16 vCPUs (AMD EPYC).", "CCSD(T) in a triple-zeta basis, and MP2 in a quadruple-zeta one, in the DFT code (15 atoms): 1,011 s on 32 vCPUs (AMD EPYC).", "CCSD(T) in a triple-zeta basis, and MP2 in a quadruple-zeta one, in the DFT code (14 atoms): 330 s on 16 vCPUs (AMD EPYC).", "PBE0-D3(BJ) single points of the two unrelaxed fragments, in the DFT code (14 atoms): 11 s on 8 vCPUs (AMD EPYC)."]}